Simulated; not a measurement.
{"formula": "Ba4PdAu2", "space_group": "C2/m", "property": "Bader charges", "method": {"name": "r²SCAN, with Bader's analysis of the density", "program": "our DFT code", "known_error": "In our tests on over 100 crystals, our DFT code's and VASP's mean charges of an element differed by 0.01 e in the median, and by about 0.3 e at most, in perchlorates, where our DFT code's match a calculation with all the electrons."}, "notes": ["Sites are numbered by element in the order of the structure's list, and are given only where an element's atoms differ by 0.05 e or more.", "A Bader charge is not an oxidation state: in a salt it's usually smaller, and in an alloy it also counts how the atoms share the space.", "Our own script averages the atoms' charges, and gives any maximum of the density on a bond between two like atoms of a non-metal or metalloid to those atoms.", "Electrons between the atoms, as in an electride, count as an atom's unless the density has a maximum there.", "The values leave out spin–orbit coupling."], "structure": {"cell": {"a": 17.163, "b": 4.687, "c": 8.069, "beta": 118.1}, "sites": [["Ba", "4i", 0.1254, 0, 0.4466], ["Ba", "4i", 0.3768, 0, 0.0318], ["Pd", "2a", 0, 0, 0], ["Au", "4i", 0.2566, 0, 0.2576]], "relaxed_in": "r²SCAN", "starting_structure": "a calculated one from the Alexandria database"}, "values": {"mean_charges_e": {"Ba": 1.08, "Pd": -1.54, "Au": -1.39}, "charges_of_unlike_sites_e": {"Ba1": 1.02, "Ba2": 1.14}, "mean_basin_volumes_Å3": {"Ba": 37.5, "Pd": 43.8, "Au": 46.2}}, "ground_state": {"method": "r²SCAN", "program": "our DFT code", "energy_above_hull_meV_per_atom": 44, "magnetic_order": "none"}, "run_times": {"this_property": ["Our DFT code, r²SCAN single point with Bader charges (7 atoms, 324 k-points): 24 s on 16 vCPUs (Intel Xeon)."]}}